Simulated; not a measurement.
{"formula": "Hf0.625Zr0.375SiO4", "space_group": "I4_1/amd", "property": "random alloy", "of": {"alloy": "Hf1-xZrxSiO4", "x": 0.375}, "method": {"name": "r²SCAN on a special quasirandom cell of 96 atoms, at 0 K and without the entropy of mixing; the gap is HSE06's without spin–orbit coupling, self-consistent on one k-point, plus what a dense mesh adds in the end members, and with degenerate band edges averaged", "program": "The DFT code, and icet 4.0 for the arrangement"}, "notes": ["In our tests two codes' mixing energies differed by up to 1.3 meV per atom, which here would be 0.03 eV in the interaction parameter.", "The distances are means over each shared site's 8 nearest atoms.", "The formation energy is relative to hcp Hf, ω-Zr (lower in r²SCAN than its usual form), diamond Si and O₂ molecules.", "Our list of phases has no other structure of this formula, so none was compared.", "Coordinates of k are in the reciprocal axes of the conventional cell."], "caution": "Some of these results are doubtful; see the notes after them.", "values": {"band_gap_eV": 6.61, "band_gap_with_spin_orbit_eV": 6.61, "gap_type": null, "bowing_at_this_x_eV": null, "end_members_gaps_in_this_structure_eV": {"HfSiO4": 7.24, "ZrSiO4": 6.45}, "mixing_energy_meV_per_atom": 0.2, "interaction_parameter_eV_per_shared_site": 0.005, "formation_energy_eV_per_atom": -3.44, "density_g_per_cm3": 6.07, "volume_Å3_per_atom": 10.84, "volume_above_vegards_law_percent": 0.0, "mean_nearest_neighbour_distances_Å": {"Hf–O": 2.19, "Zr–O": 2.2}}, "structure": {"origin_choice": 2, "cell": {"a": 6.598, "c": 5.978}, "sites": [[{"Hf": 0.625, "Zr": 0.375}, "4a", 0, 0.75, 0.125], ["Si", "4b", 0, 0.25, 0.375], ["O", "16h", 0, 0.0656, 0.1952]], "relaxed_in": "r²SCAN", "starting_structure": "one between the relaxed HfSiO4 and ZrSiO4, both begun in the structure of HfSiO4, which is a measured one from the Crystallography Open Database"}, "ground_state": {"method": "r²SCAN", "program": "dft", "energy_above_hull_meV_per_atom": 0}, "notes_on_the_results": {"notes": ["The conduction bottom has only 42% of its weight near k = (0.53, 0.43, 0.47), unlike an end member's, so the gap counts as neither direct nor indirect. It may be narrower in a larger cell.", "The bowing has no value, since a band edge is unlike the end members'. Taken as they stand, the gaps would give 1.44 eV.", "The structure is the supercell's average, in HfSiO4's symmetry, and the atoms lie up to 0.01 Å from its sites. A learned potential took the relaxation's first steps, and DFT finished it."], "on_the_method": {"known_error": "In our tests on 19 crystals other than halides to which it gave over 6 eV, HSE06 missed the measured gap, mostly an edge of absorption, by 0.65 eV on average, and was usually too narrow."}}, "run_times": {"this_property": ["r²SCAN single point, 7 runs (12 atoms): from 2 s (45 k-points) to 11 s (4×4×4 k-mesh, spin-polarised) on 4 vCPUs (AMD EPYC), summing to 39 s.", "r²SCAN relaxation, 2 runs (12 atoms, 4×4×4 k-mesh): 7 s (4 steps) and 11 s (5 steps) on 4 vCPUs (AMD EPYC).", "r²SCAN relaxation (96 atoms, 2×2×2 k-mesh, 4 steps): 3.9 min on 16 vCPUs (AMD EPYC).", "r²SCAN single point with band energies, 9 runs (12 atoms): from 2 s (2×2×2 k-mesh, bands at 5 k-points) to 12 s (4×4×4 k-mesh, bands at 60 k-points) on 4 vCPUs, summing to 47 s.", "r²SCAN single point with band energies (96 atoms, 1 k-point, bands at 22 k-points): 2.5 min on 16 vCPUs (AMD EPYC).", "r²SCAN+SOC single point with band energies, 3 runs (12 atoms): from 12 s (2×2×2 k-mesh, bands at 5 k-points) to 20 s (45 k-points, bands at 11 k-points) on 4 vCPUs (AMD EPYC), summing to 48 s.", "The learned potential PET-MAD, first guess at the structure, which DFT may not use (12 atoms): 7 s on 4 vCPUs (AMD EPYC).", "The learned potential PET-MAD, relaxations of the shaken end members, with the choice of their supercell (96 atoms): 36 s on 4 vCPUs (AMD EPYC).", "HSE06 single point with band energies, 4 runs (12 atoms, bands at 5 k-points): from 14 s (2×2×2 k-mesh) to 42 s (45 k-points) on 16 vCPUs, summing to 97 s.", "icet and the learned potential PET-MAD, search for a special quasirandom structure, and its relaxation to start DFT from (96 atoms): 29 s on 4 vCPUs (AMD EPYC).", "HSE06 single point with unfolded bands (96 atoms, 1 k-point, bands at 5 k-points): 12 min on 16 vCPUs (AMD EPYC).", "Together these used 5.5 vCPU-hours.", "Of these, the runs added for a random alloy's supercell used 5.5 vCPU-hours.", "Its runs, timed or not, include those on its pure end members."]}}